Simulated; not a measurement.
{"formula": "Li2CrS3", "space_group": "C2/c", "property": "orbital make-up of the electronic states", "method": {"name": "r²SCAN, with Löwdin's projections of the states", "program": "our DFT code", "known_error": "In our tests on 61 crystals, our DFT code and VASP agreed within 0.05 eV on a centre and 1 point on a share nine times in ten, but another choice of orbitals often changes a share by 10 to 60% of itself, and typically moves a centre by 0.1 eV, or by 0.3 for an early metal's d and 0.7 for a metal's p."}, "notes": ["Our DFT code projects the states on free atoms' orbitals, made orthogonal by Löwdin's method, and our own script averages over energy, so counts and shares are approximate.", "A shell's centre is the mean energy of the middle 80% of its filled states, over all its element's atoms, and its marks are the means around their 10% and 90% points. Its count includes its share of the bonds, so a formally empty shell has one too.", "Energies are from the Fermi level, and states are counted down to −17 eV. A shell may have gaps between its marks, so its centre is a mean and needn't be a level. Weight in a distant band can pull a mark far out, and the centre too.", "Densities of states are of both spins, and are converged to about 5%, except beside narrow peaks and in dips. Those at the Fermi level are averaged over about 0.1 eV, so beside a steep edge they take in its tail.", "The rest of the states lies in shells that aren't named, such as most elements' outer s, or in no orbital, as between the atoms. Most metals' empty p shells aren't projected on, so their neighbours' counts and shares take in part of that weight.", "The remaining notes are on the crystal's structure and ground state.", "Without a U, r²SCAN can turn an insulating sulfide or selenide with moments into a metal, as r²SCAN did GaV₄S₈ in our tests, though most such metals had no gap in HSE06 either.", "r²SCAN can give a metal moments that are too large, or that the real one lacks, and can choose the wrong order."], "structure": {"cell": {"a": 6.106, "b": 10.56, "c": 11.945, "beta": 100.03}, "sites": [["Li", "4c", 0.25, 0.25, 0], ["Li", "4e", 0, 0.5813, 0.25], ["Li", "8f", 0.2354, 0.4223, 0.4999], ["Cr", "4e", 0, 0.2498, 0.25], ["Cr", "4e", 0, 0.9169, 0.25], ["S", "8f", 0.102, 0.0841, 0.1354], ["S", "8f", 0.1414, 0.2361, 0.6359], ["S", "8f", 0.1397, 0.4053, 0.1347]], "relaxed_in": "r²SCAN", "starting_structure": "a calculated one from the Materials Project"}, "values": {"filled_shells": {"Cr 3d": {"electrons_per_atom": 4.7, "centre_eV": -2.16, "lower_mark_eV": -5.3, "upper_mark_eV": -0.4}, "S 3p": {"electrons_per_atom": 4.8, "centre_eV": -2.4, "lower_mark_eV": -4.3, "upper_mark_eV": -0.6}}, "states_at_the_fermi_level_per_eV_per_atom": 0.24, "mean_states_per_eV_per_atom_in_ranges_from_the_fermi_level": {"−1.5 to 0 eV": 0.72, "−0.3 to 0 eV": 0.51, "0 to 0.3 eV": 0.36, "0 to 1.5 eV": 0.11}, "shares_at_the_fermi_level_percent": {"S 3p": 67, "Cr 3d": 30, "the rest": 4}, "states_at_the_fermi_level_per_eV_per_atom_of_its_element": {"Cr 3d": 0.43, "S 3p": 0.32}}, "ground_state": {"method": "r²SCAN", "program": "our DFT code", "energy_above_hull_meV_per_atom": 116, "magnetic_order": "ferromagnetic"}, "notes_on_the_results": {"notes": ["Within 1.5 eV of the Fermi level the density of states, per eV and atom and averaged over about 0.1 eV, is highest (0.96) at −1.00 eV. Within 1.5 eV of the Fermi level it is lowest (0.000) at +1.30 eV."]}, "run_times": {"this_property": ["Our DFT code, r²SCAN single point with density of states (24 atoms, 147 k-points, 1,014-point k-mesh for the density of states, spin-polarised): 3.5 min on 16 vCPUs (Intel Xeon)."]}}